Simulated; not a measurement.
{"material": "amorphous SiO₂/largely crystalline HfO₂ with an oxide layer of 75% Zr and 25% Ti", "family": "dipole layers between amorphous silica and largely crystalline hafnia", "design": {"dopant": "Zr", "codopant": "Ti", "share": 25}, "added_cations_1e14_per_cm2": {"Ti": 1.81, "Zr": 5.44}, "method": "Learned potentials made this structure. NEP89 quenched the two films, and PET-MAD relaxed them, and then, with every mass set to 25 u, melted the middle of the stack at 5000 K, held it at 3200 K for 4.5 ps, cooled it to 1400 K in 9 ps and then to 100 K, and relaxed it. r²SCAN at 500 eV (PAW, Γ point, dipole correction) then relaxed it for up to 12 steps, towards 0.12 eV/Å. Atoms tagged 0 stayed where the potentials put them, and those tagged 2 moved as one body. The undoped stacks' and crystalline oxides' values were calculated beforehand in the DFT code, with the same PAW files. A threshold shift is the vacuum step of a blank, which is the same stack with a layer of HfO₂, less this stack's.", "check_against_measurements": "This method missed its check: for six elements, differences between mean shifts were 0.32 V off, where 0.25 was allowed and predicting no change gives 0.44. That supports a large change's direction, and not its size. The other quantities are unchecked. Measured with Ti alone, in other stacks: about +0.25 V for 1 nm of its oxide (Maeng et al., Applied Physics Letters 96, 082905, 2010). No measured shift was compared for Zr.", "limits": "There is no silicon channel, gate metal or fixed charge, and the layer was put at the interface by hand. The potentials have no explicit long-range electrostatics. PET-MAD's energies favour large dipoles more than r²SCAN's do, so it probably exaggerates differences between layers. The slab's free faces can set its gap. The melt's height is fixed by an assumed volume for each oxide, which the added thickness mostly repeats.", "note": "This is one small glass. Its step scatters from glass to glass by 0.6 to 1.2 V, depending on the layer, so only the mean of many is a prediction. A state's shares are as the DFT code divides it among the atoms, and another division would give other shares.", "zero_of_the_shifts": "The blank only adds HfO₂ to HfO₂, which should shift nothing, yet its vacuum step lies 0.26 ± 0.05 V from that of the stack with no layer, for an unknown cause. So the zero of these shifts is unsure by about that much, and those from the blank were mostly more negative than the measured ones. This layer's mean shift is negative from the blank and positive from the stack with no layer, so the calculation doesn't show which way it moves a threshold.", "threshold_shift_of_all_cells_V": {"mean": -0.047, "standard_error": 0.061, "cells": 127, "mean_from_the_stack_with_no_layer": 0.218}, "r2SCAN": {"vacuum_step_hafnia_less_silica_eV": -1.99, "slab_gap_eV": 3.493, "highest_filled_state_shares": {"O": 0.95, "Si": 0.0, "Hf": 0.03, "Zr": 0.01, "Ti": 0.0}, "lowest_empty_state_shares": {"O": 0.21, "Si": 0.0, "Hf": 0.02, "Zr": 0.07, "Ti": 0.7}, "threshold_shift_V": 0.974, "largest_force_left_eV_per_angstrom": 0.097, "dopants": {"Ti": {"effective_coordination_number": 4.22, "oxygen_bond_angstrom": 1.877, "share_of_its_oxygens_on_Si": 0.3, "share_of_its_oxygens_on_Hf": 0.3}, "Zr": {"effective_coordination_number": 4.9, "oxygen_bond_angstrom": 2.056, "share_of_its_oxygens_on_Si": 0.31, "share_of_its_oxygens_on_Hf": 0.54}}, "Si_O_Si_bridges": 42, "oxygens_on_one_Si": 12, "O_O_bonds": 0}, "structure_from_the_learned_potentials": {"cell_angstrom": [10.5, 10.5, 29.0], "elements": "O Si O O O Si Si Si Si O O Si O O O O Si O O O O O O Si O Si O O O O O Si O O O O Si O O Si O O Si O Si Si O O O Si Si Si Si O Si Si O Si O O O Si Si O O O O O O O O O O Hf O O O Hf Hf Hf O O O Hf O O O O Hf Hf Hf Hf O Hf Hf O O O O O Hf Hf O O O Hf Hf Hf O O O O O O O Hf O O O O O O O Hf O O Hf Hf Hf O O Hf O O O O Hf O O O O O O Hf Zr O O O O Zr O Ti O O O Zr Zr O O O Ti O O Zr O Zr O O", "tags": "100111011111110000011000110101110111101010111000010100011101000001110001222211122121211111112122112221212221222211121112211212122111221122112212111111111111111111111111", "positions_angstrom": [[4.079, 7.47, 10.816], [4.524, 10.298, 5.778], [1.972, 4.996, 6.324], [3.225, 10.452, 9.723], [1.425, 4.136, 13.454], [7.699, 3.629, 14.839], [3.104, 3.962, 6.895], [8.86, 5.741, 11.407], [5.617, 7.689, 10.218], [1.291, 7.842, 10.504], [9.985, 4.862, 12.101], [9.684, 0.163, 11.018], [0.758, 0.418, 10.619], [9.191, 3.493, 14.142], [4.598, 0.019, 7.416], [3.506, 0.895, 5.115], [0.924, 6.164, 6.79], [7.426, 4.479, 6.172], [9.435, 8.549, 8.488], [9.355, 9.069, 11.426], [6.683, 8.24, 11.301], [1.912, 10.171, 6.72], [0.801, 6.593, 8.359], [9.848, 1.529, 6.123], [7.426, 5.205, 15.305], [10.348, 4.533, 13.647], [3.828, 8.836, 5.554], [6.465, 3.065, 13.92], [4.62, 3.964, 6.227], [2.288, 2.437, 9.648], [2.538, 4.702, 10.971], [0.027, 7.521, 9.426], [3.237, 8.404, 8.073], [5.701, 0.483, 12.484], [7.858, 2.808, 16.257], [5.223, 7.634, 16.356], [2.601, 7.788, 11.549], [7.57, 10.186, 7.372], [1.046, 0.786, 14.029], [2.565, 8.672, 6.598], [9.264, 0.965, 12.327], [9.697, 3.078, 6.529], [6.055, 9.834, 13.581], [2.587, 9.11, 12.5], [2.607, 4.889, 12.585], [2.15, 1.126, 5.998], [9.974, 0.565, 7.436], [9.91, 5.659, 6.406], [6.497, 2.114, 6.759], [3.265, 3.746, 9.853], [7.138, 0.727, 6.188], [8.055, 8.359, 12.123], [8.919, 4.444, 6.877], [8.658, 4.427, 8.496], [4.135, 9.626, 8.701], [7.212, 5.02, 9.248], [5.478, 8.984, 9.268], [2.268, 1.03, 10.462], [6.092, 4.233, 8.374], [7.661, 9.34, 13.383], [2.488, 2.455, 6.894], [8.942, 10.105, 8.254], [6.124, 3.7, 6.83], [1.508, 7.546, 6.116], [8.492, 1.073, 5.343], [7.66, 4.8, 10.813], [8.775, 0.355, 9.689], [9.431, 6.594, 10.166], [3.309, 4.565, 8.36], [6.03, 0.002, 5.242], [0.724, 1.404, 5.266], [4.612, 3.212, 10.639], [3.503, 2.797, 22.067], [5.253, 3.913, 22.348], [0.006, 5.324, 21.866], [5.246, 5.284, 23.817], [8.714, 7.936, 16.413], [7.046, 0.35, 19.793], [6.978, 5.695, 19.797], [7.006, 1.33, 23.458], [7.004, 0.074, 21.876], [5.033, 1.473, 19.711], [1.752, 0.034, 23.83], [0.051, 0.357, 19.652], [7.0, 8.047, 22.059], [5.32, 9.441, 20.183], [3.516, 4.009, 18.418], [0.024, 6.979, 18.037], [10.447, 7.406, 15.668], [3.49, 0.171, 19.801], [10.49, 5.63, 19.718], [8.8, 8.207, 18.349], [3.491, 5.324, 21.866], [6.956, 0.869, 16.468], [8.756, 3.912, 22.351], [8.75, 5.287, 23.818], [1.754, 9.444, 20.202], [5.326, 4.231, 20.255], [8.758, 0.035, 23.828], [5.253, 0.035, 23.831], [5.25, 9.165, 22.358], [3.468, 5.552, 19.781], [3.5, 0.073, 21.874], [8.677, 4.2, 20.111], [0.005, 2.797, 22.069], [3.496, 6.575, 23.452], [1.754, 3.915, 22.355], [1.788, 8.119, 18.377], [0.005, 0.075, 21.87], [10.499, 8.049, 22.062], [5.257, 2.477, 23.877], [1.746, 7.728, 23.881], [10.414, 1.788, 18.088], [4.838, 5.004, 16.086], [7.05, 1.867, 18.386], [3.504, 1.328, 23.458], [6.758, 4.569, 18.067], [8.656, 9.48, 20.12], [6.914, 9.806, 18.01], [1.756, 2.477, 23.885], [5.251, 7.725, 23.88], [1.708, 6.733, 19.932], [6.007, 10.495, 15.047], [6.998, 6.578, 23.447], [10.425, 4.33, 18.141], [6.996, 5.323, 21.862], [5.319, 3.08, 18.502], [8.751, 9.165, 22.354], [0.005, 1.326, 23.458], [8.831, 1.486, 19.968], [3.846, 1.727, 14.121], [5.162, 8.163, 18.461], [7.007, 2.798, 22.064], [8.746, 7.727, 23.879], [3.522, 6.933, 18.284], [1.656, 4.207, 20.157], [1.749, 9.165, 22.355], [3.499, 8.048, 22.068], [3.196, 9.858, 15.092], [1.96, 1.435, 19.455], [1.75, 5.285, 23.828], [8.754, 2.478, 23.884], [6.924, 7.066, 18.166], [10.499, 6.579, 23.451], [3.721, 8.074, 15.01], [5.065, 2.208, 16.68], [5.235, 6.752, 20.015], [10.346, 5.743, 14.696], [3.922, 4.225, 13.302], [9.663, 0.037, 14.106], [2.98, 1.326, 11.897], [6.28, 5.912, 16.506], [2.519, 6.554, 12.727], [8.762, 6.76, 19.882], [3.512, 9.478, 18.197], [8.818, 2.966, 18.419], [3.863, 3.268, 15.397], [8.402, 6.834, 12.529], [10.399, 8.74, 14.269], [8.708, 0.399, 15.763], [2.629, 0.264, 13.55], [1.894, 7.744, 16.274], [6.371, 6.468, 9.415], [4.954, 2.365, 12.49], [2.176, 3.09, 16.343], [1.576, 3.095, 18.233], [5.122, 8.511, 13.629], [0.038, 9.467, 18.234]]}, "structure_after_r2SCAN": {"cell_angstrom": [10.5, 10.5, 29.0], "elements": "O Si O O O Si Si Si Si O O Si O O O O Si O O O O O O Si O Si O O O O O Si O O O O Si O O Si O O Si O Si Si O O O Si Si Si Si O Si Si O Si O O O Si Si O O O O O O O O O O Hf O O O Hf Hf Hf O O O Hf O O O O Hf Hf Hf Hf O Hf Hf O O O O O Hf Hf O O O Hf Hf Hf O O O O O O O Hf O O O O O O O Hf O O Hf Hf Hf O O Hf O O O O Hf O O O O O O Hf Zr O O O O Zr O Ti O O O Zr Zr O O O Ti O O Zr O Zr O O", "tags": "100111011111110000011000110101110111101010111000010100011101000001110001222211122121211111112122112221212221222211121112211212122111221122112212111111111111111111111111", "positions_angstrom": [[4.045, 7.458, 10.782], [4.524, 10.298, 5.778], [1.972, 4.996, 6.324], [3.184, 10.46, 9.678], [1.416, 4.116, 13.404], [7.595, 3.687, 14.647], [3.104, 3.962, 6.895], [8.856, 5.756, 11.374], [5.596, 7.666, 10.188], [1.26, 7.854, 10.493], [10.006, 4.857, 12.01], [9.634, 0.175, 10.969], [0.706, 0.383, 10.548], [9.124, 3.522, 14.037], [4.598, 0.019, 7.416], [3.506, 0.895, 5.115], [0.924, 6.164, 6.79], [7.426, 4.479, 6.172], [9.435, 8.549, 8.488], [9.31, 9.089, 11.372], [6.677, 8.153, 11.277], [1.912, 10.171, 6.72], [0.801, 6.593, 8.359], [9.848, 1.529, 6.123], [7.227, 5.259, 15.023], [10.322, 4.518, 13.562], [3.828, 8.836, 5.554], [6.461, 3.0, 13.697], [4.62, 3.964, 6.227], [2.192, 2.448, 9.589], [2.474, 4.712, 10.901], [0.009, 7.526, 9.402], [3.237, 8.404, 8.073], [5.599, 0.434, 12.302], [7.684, 2.92, 16.093], [4.923, 7.632, 16.079], [2.572, 7.777, 11.504], [7.57, 10.186, 7.372], [0.934, 0.871, 13.996], [2.565, 8.672, 6.598], [9.212, 1.024, 12.243], [9.697, 3.078, 6.529], [5.952, 9.804, 13.423], [2.539, 9.039, 12.545], [2.572, 4.883, 12.502], [2.15, 1.126, 5.998], [9.974, 0.565, 7.436], [9.91, 5.659, 6.406], [6.497, 2.114, 6.759], [3.202, 3.73, 9.806], [7.138, 0.727, 6.188], [8.04, 8.355, 12.09], [8.919, 4.444, 6.877], [8.658, 4.427, 8.496], [4.135, 9.626, 8.701], [7.208, 5.031, 9.229], [5.469, 9.003, 9.298], [2.195, 1.03, 10.378], [6.092, 4.233, 8.374], [7.58, 9.372, 13.293], [2.488, 2.455, 6.894], [8.942, 10.105, 8.254], [6.124, 3.7, 6.83], [1.508, 7.546, 6.116], [8.492, 1.073, 5.343], [7.631, 4.836, 10.803], [8.716, 0.375, 9.659], [9.403, 6.606, 10.127], [3.309, 4.565, 8.36], [6.03, 0.002, 5.242], [0.724, 1.404, 5.266], [4.548, 3.18, 10.555], [3.192, 2.949, 21.783], [4.942, 4.066, 22.064], [-0.305, 5.476, 21.582], [4.935, 5.437, 23.533], [8.43, 7.958, 16.126], [6.74, 0.462, 19.522], [6.695, 5.829, 19.514], [6.695, 1.483, 23.174], [6.692, 0.226, 21.592], [4.71, 1.608, 19.429], [1.441, 0.187, 23.546], [-0.255, 0.47, 19.371], [6.689, 8.2, 21.774], [5.019, 9.567, 19.898], [3.22, 4.122, 18.132], [-0.239, 7.1, 17.74], [10.226, 7.441, 15.486], [3.195, 0.289, 19.522], [10.201, 5.764, 19.437], [8.497, 8.33, 18.042], [3.18, 5.477, 21.582], [6.705, 0.985, 16.24], [8.446, 4.065, 22.067], [8.439, 5.44, 23.534], [1.45, 9.572, 19.921], [5.032, 4.368, 19.97], [8.447, 0.187, 23.544], [4.942, 0.188, 23.547], [4.94, 9.318, 22.074], [3.169, 5.667, 19.495], [3.189, 0.225, 21.59], [8.373, 4.346, 19.858], [-0.306, 2.95, 21.785], [3.186, 6.728, 23.168], [1.442, 4.067, 22.07], [1.517, 8.246, 18.107], [-0.306, 0.227, 21.586], [10.188, 8.201, 21.778], [4.946, 2.63, 23.593], [1.434, 7.88, 23.597], [10.115, 1.901, 17.846], [4.627, 5.022, 15.853], [6.748, 1.989, 18.158], [3.193, 1.48, 23.174], [6.506, 4.678, 17.799], [8.356, 9.606, 19.839], [6.639, 9.917, 17.735], [1.445, 2.63, 23.601], [4.94, 7.877, 23.596], [1.412, 6.864, 19.663], [5.827, 10.521, 14.852], [6.687, 6.73, 23.163], [10.13, 4.449, 17.88], [6.685, 5.476, 21.578], [5.036, 3.21, 18.236], [8.44, 9.318, 22.07], [-0.306, 1.479, 23.174], [8.53, 1.607, 19.717], [3.746, 1.76, 13.992], [4.857, 8.256, 18.154], [6.696, 2.951, 21.78], [8.436, 7.88, 23.594], [3.217, 7.035, 18.01], [1.362, 4.339, 19.886], [1.438, 9.318, 22.071], [3.188, 8.201, 21.783], [3.106, 9.911, 14.959], [1.663, 1.551, 19.202], [1.439, 5.438, 23.544], [8.443, 2.63, 23.6], [6.636, 7.182, 17.889], [10.188, 6.732, 23.167], [3.452, 8.101, 14.657], [4.824, 2.297, 16.43], [4.94, 6.879, 19.722], [10.32, 5.736, 14.59], [3.895, 4.23, 13.174], [9.539, 0.129, 14.035], [2.879, 1.321, 11.816], [6.048, 5.985, 16.222], [2.498, 6.544, 12.699], [8.481, 6.897, 19.58], [3.223, 9.59, 17.927], [8.524, 3.085, 18.182], [3.564, 3.334, 15.205], [8.448, 6.846, 12.52], [10.237, 8.817, 14.112], [8.49, 0.496, 15.632], [2.506, 0.339, 13.482], [1.667, 7.847, 16.021], [6.349, 6.473, 9.354], [4.922, 2.331, 12.38], [1.869, 3.086, 16.119], [1.27, 3.191, 17.99], [5.041, 8.477, 13.465], [-0.262, 9.584, 17.945]]}, "run_times": ["melt and quench of 2 cells with the learned potential PET-MAD, 64 runs (168 atoms): 2,771 to 4,837 s each on 4 vCPUs (AMD EPYC, Intel Xeon).", "r²SCAN relaxation, 128 runs (168 atoms): 106 to 725 s each on 16 vCPUs (AMD EPYC, Intel Xeon).", "HSE06 single point, 4 runs (168 atoms): 511 to 561 s each on 16 vCPUs (AMD EPYC)."]}